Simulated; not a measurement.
{"property": "core-level binding energies and their shifts (XPS)", "surface": "Ir(111), with a quarter layer of O in fcc hollows (2×2)", "species": "Ta(NMe2)5 (pentakis(dimethylamido)tantalum), adsorbed whole. 2 of its H are each bonded to 1 Ir of the surface.", "structure_from": "r²SCAN+rVV10 in our DFT code relaxed it, after a search with a learned potential. It's the lowest structure found in which the adsorbate stays whole, but the search also met a lower product of a reaction. In that functional it lies at -2.19 eV from the clean slab and the free adsorbate.", "series": ["Core levels after adsorption of compounds of Ta on Ir(111), with a quarter layer of O in fcc hollows (2×2), changing the ligands", "Core levels after adsorption of Ta(NMe2)5 on metals with adsorbed O, changing the metal, with its usual cover of O"], "slab": "The slab was cut from the bulk crystal, with 4 atomic layers. The lowest 2 are held at the bulk's places. Here its cell has 64 Ir, 4 O, Ta, 10 C, 5 N and 30 H in all, on 1.02 nm², which makes 0.98 of the added species per nm².", "definition": "A binding energy is the energy that takes one electron out of that atom's core shell, with the other electrons relaxed and the nuclei held, as in the main line of an X-ray photoelectron spectrum (XPS). It counts from the Fermi level. For a shift from a gas, the clean face's work function is added. A shift is this line less the other, so that a positive one is a higher binding energy. Its initial-state part is the change in the depth of the shell's Kohn–Sham level without a hole, and its final-state part is the rest, which is negative where the hole is better screened. Satellites, multiplets and vibrations are left out.", "method": "Plane-wave PAW DFT in VASP 6.6.1, in r²SCAN, RPBE and PBEsol, all on that one structure, with a cutoff of 450 eV, real-space projectors, Gaussian smearing of 0.15 eV, a shifted 3×3 mesh, and the Coulomb kernel cut off across the vacuum. The PAW files are Ir, O, Ta_pv, C, N_GW and H. Each energy is the difference of two self-consistent total energies, with and without the hole (ΔSCF). The hole is spherical and has no spin, and the rest of the core is frozen. The runs have no spin. The electron goes to the Fermi level. Our own classical correction, for a charge and its mirror image with the calculated dipole, takes out the repulsion of the hole's periodic images. Charges are Bader's, from critic2, and count the hole's own. They're only a rough guide to a shift, since a hole makes its atom's basin swell, and the border between two atoms of one element moves easily. So a species' gain of Bader electrons overstates what the hole draws from the slab, most of all where its atom is bonded to the surface. A bond here is a distance within about 0.4 Å of the sum of two covalent radii.", "scale": "The calculation gives only differences, so each functional is made to match one measured line of each element, which no shift depends on: Ta 4f7/2 at 21.6 eV from the Fermi level in tantalum (as given by the X-Ray Data Booklet); N 1s at 405.52 eV in NH3 gas (as given by Jana and Herbert, 2023); C 1s at 290.84 eV in CH4 gas (as given by Wang and Chong, 2025); Ir 4f7/2 at 60.8 eV from the Fermi level in iridium (as given by the X-Ray Data Booklet).", "known_errors": "Our lab check was on faces of metals, clean and with atoms or small molecules. r²SCAN missed 19 measured shifts of the substrate's own top atoms by 0.07 eV on average, or 20% of their mean size (RPBE by 0.06 eV and PBEsol by 0.06 eV), and by 0.1 at most, and had the right sign in 15 of the 15 of 0.2 eV or more. It missed 34 binding energies by 0.20 eV on average, or 0.05% (RPBE by 0.26 eV and PBEsol by 0.27 eV), and by 0.7 at most. In a change of those from one species or surface to another it missed by 0.29 eV, or 23% of the changes' mean size. That met our own marks. It had no case like this one, with such a species on this sort of substrate, so these values' errors may be larger. A transition metal's own line in a compound is less sure: r²SCAN missed 6 measured shifts of Ti, Cr, Fe and Co between gases by 0.45 eV on average, or 18% (HSE06 by 0.30 eV). The scale of Ta is set in a metallic crystal, and carries over to other materials less well. On such scales r²SCAN's binding energies of gases were off from measurements by -0.1 to +0.1 eV for Sn, -1.2 to -0.3 eV for Ti, -1.1 to -0.3 eV for Cr, +0.3 to +0.4 eV for Fe and +0.2 to +0.9 eV for Co (at most 0.3%), and no other element was tested. A distance between such a line and another element's has that error too, and shifts between like compounds should be surer. On the molecules by which we chose the PAW files, r²SCAN's shifts differed on average from those of all-electron PySCF, whose whole core relaxes, by 0.19 eV for Ta (6%; 3 molecules; 0.07 eV in the final-state part alone), 0.04 eV for N (1%; 8 molecules; 0.02 eV in the final-state part alone) and 0.05 eV for C (1%; 10 molecules; 0.03 eV in the final-state part alone). No all-electron calculation has tested the frozen core of Ir. In tests on Al, Cu or Ru, a line moved by 0.02 eV on average and 0.07 at most with the holes twice as far apart, at the same coverage (6 holes, in PBEsol); by 0.01 eV on average and 0.02 at most with a finer k-mesh (6 holes, in PBEsol); by 0.04 eV on average and 0.14 at most with a cutoff of 600 eV and exact projectors (6 holes, in r²SCAN). At the top of a tall species the holes' distance moved one by 0.11 eV. No thicker slab of a metal was tested. No shift of a surface species from a free molecule was checked against measurements, and such a one also has the error of the face's vacuum level. The lines are for this coverage, and include the field of the species in the other cells. In three PBEsol tests outside metals, a quarter of the coverage moved a line by 0.14 to 0.37 eV, or 14 to 27% of the species' change to the vacuum level. A line also depends on its structure: bonds 0.02 Å shorter moved one molecule's Hf 4f by 0.22 eV.", "substrate": {"about": "Its own lines are of a hole in a supercell of 64 atoms of the bulk crystal, at the slab's calculated lattice. The scales' crystals have lattices of their own, so even a pure metal's line can differ a little from the one that sets its scale.", "binding_energy_eV": {"Ir 4f7/2": {"r²SCAN": 60.81, "RPBE": 60.81, "PBEsol": 60.81}}, "clean_face's_work_function_eV": {"r²SCAN": 5.71, "RPBE": 5.47, "PBEsol": 5.73}, "work_function_with_the_species_in_r²SCAN_eV": 3.63}, "lines": [{"line": "Ta 4f7/2", "atom": "Ta1", "which_is": "Ta in Ta(NMe2)5, bonded to 5 N", "atoms_like_it_with_itself": 1, "bond_lengths_ang": {"N": [1.98, 2.04, 2.04, 2.07, 2.08]}, "height_over_the_clean_face's_outermost_heavy_atom_ang": 3.3, "binding_energy_eV": {"r²SCAN": 24.42, "RPBE": 24.15, "PBEsol": 23.97}, "shifts": [{"from": "free Ta(NMe2)5's Ta bonded to 5 N", "eV": {"r²SCAN": 0.75, "RPBE": 0.62, "PBEsol": 0.81}, "initial-state_part_in_r²SCAN_eV": 2.34, "final-state_part_in_r²SCAN_eV": -1.59}], "in_r²SCAN": {"bader_charge_without_and_with_the_hole_e": [2.56, 2.22], "species'_gain_of_bader_electrons_with_the_hole": 0.72, "correction_for_the_hole's_images_already_included_eV": -0.05}}, {"line": "N 1s", "atom": "N2", "which_is": "N in Ta(NMe2)5, bonded to 2 C and Ta", "atoms_like_it_with_itself": 2, "bond_lengths_ang": {"C": [1.45, 1.46], "Ta": [2.04]}, "height_over_the_clean_face's_outermost_heavy_atom_ang": 3.1, "doubt": "With a hole in every cell the work function is under 2 eV, so the species probably draws too many electrons. In one such test, putting the holes twice as far apart cut those by 30%, and the line by 0.11 eV.", "binding_energy_eV": {"r²SCAN": 397.67, "RPBE": 397.75, "PBEsol": 397.9}, "shifts": [{"from": "free Ta(NMe2)5's N bonded to 2 C and Ta (the mean of 2 such atoms, at 402.81 eV in r²SCAN)", "eV": {"r²SCAN": 0.57, "RPBE": 0.46, "PBEsol": 0.64}, "initial-state_part_in_r²SCAN_eV": 2.1, "final-state_part_in_r²SCAN_eV": -1.53}], "in_r²SCAN": {"bader_charge_without_and_with_the_hole_e": [-1.26, -1.19], "species'_gain_of_bader_electrons_with_the_hole": 0.55, "correction_for_the_hole's_images_already_included_eV": -0.11}}, {"line": "N 1s", "atom": "N3", "which_is": "N in Ta(NMe2)5, bonded to 2 C and Ta", "atoms_like_it_with_itself": 3, "bond_lengths_ang": {"C": [1.4, 1.46], "Ta": [2.07]}, "height_over_the_clean_face's_outermost_heavy_atom_ang": 2.6, "binding_energy_eV": {"r²SCAN": 397.71, "RPBE": 397.77, "PBEsol": 397.91}, "shifts": [{"from": "free Ta(NMe2)5's N bonded to 2 C and Ta (the mean of 3 such atoms, at 402.93 eV in r²SCAN, which lie from 402.74 to 403.32)", "eV": {"r²SCAN": 0.49, "RPBE": 0.36, "PBEsol": 0.55}, "initial-state_part_in_r²SCAN_eV": 2.41, "final-state_part_in_r²SCAN_eV": -1.92}], "in_r²SCAN": {"bader_charge_without_and_with_the_hole_e": [-1.26, -1.21], "species'_gain_of_bader_electrons_with_the_hole": 0.57, "range_of_the_like_atoms'_initial-state_shifts_from_this_one_eV": [-0.02, 0.14], "correction_for_the_hole's_images_already_included_eV": -0.07}}, {"line": "C 1s", "atom": "C4", "which_is": "C in Ta(NMe2)5, bonded to 3 H and N", "atoms_like_it_with_itself": 2, "bond_lengths_ang": {"H": [1.09, 1.1, 1.1], "N": [1.45]}, "height_over_the_clean_face's_outermost_heavy_atom_ang": 2.3, "binding_energy_eV": {"r²SCAN": 284.77, "RPBE": 284.85, "PBEsol": 284.79}, "shifts": [{"from": "free Ta(NMe2)5's C bonded to 3 H and N", "eV": {"RPBE": -0.27, "PBEsol": -0.12}, "initial-state_part_in_r²SCAN_eV": 1.47, "final-state_part_in_r²SCAN_eV": -1.66}], "in_r²SCAN": {"bader_charge_without_and_with_the_hole_e": [0.35, -0.78], "species'_gain_of_bader_electrons_with_the_hole": 0.46, "correction_for_the_hole's_images_already_included_eV": -0.07}}, {"line": "C 1s", "atom": "C5", "which_is": "C in Ta(NMe2)5, bonded to 3 H and N", "atoms_like_it_with_itself": 8, "bond_lengths_ang": {"H": [1.09, 1.1, 1.1], "N": [1.46]}, "height_over_the_clean_face's_outermost_heavy_atom_ang": 3.0, "binding_energy_eV": {"r²SCAN": 285.35, "RPBE": 285.4, "PBEsol": 285.35}, "shifts": [{"from": "free Ta(NMe2)5's C bonded to 3 H and N", "eV": {"r²SCAN": 0.39, "RPBE": 0.28, "PBEsol": 0.44}, "initial-state_part_in_r²SCAN_eV": 1.91, "final-state_part_in_r²SCAN_eV": -1.52}], "in_r²SCAN": {"bader_charge_without_and_with_the_hole_e": [0.39, -0.73], "species'_gain_of_bader_electrons_with_the_hole": 0.52, "range_of_the_like_atoms'_initial-state_shifts_from_this_one_eV": [-0.03, 0.44], "correction_for_the_hole's_images_already_included_eV": -0.09}}, {"line": "Ir 4f7/2", "atom": "Ir6", "which_is": "surface Ir bonded to H and 9 Ir", "atoms_like_it_with_itself": 2, "bond_lengths_ang": {"H": [1.88], "Ir": "2.70 to 2.72"}, "height_over_the_clean_face's_outermost_heavy_atom_ang": -1.2, "binding_energy_eV": {"r²SCAN": 60.29, "RPBE": 60.29, "PBEsol": 60.31}, "shifts": [{"from": "the substrate's own line", "eV": {"r²SCAN": -0.52, "RPBE": -0.51, "PBEsol": -0.49}, "initial-state_part_in_r²SCAN_eV": -0.56, "final-state_part_in_r²SCAN_eV": 0.04}], "in_r²SCAN": {"bader_charge_without_and_with_the_hole_e": [-0.04, -0.2], "correction_for_the_hole's_images_already_included_eV": 0.0}}], "agreement_of_the_functionals": {"shifts_whose_sign_they_agree_on": 6, "shifts_whose_sign_they_disagree_on": 0, "their_mean_span": "0.15 eV, or 31% of the shifts' mean size"}, "clean_face's_top_atoms'_binding_energies_in_r²SCAN_eV": ["Ir bonded to O and 9 Ir, 1.2 Å deep: 60.71", "Ir bonded to 9 Ir, 1.3 Å deep: 60.08", "Ir bonded to 12 Ir, 3.4 Å deep: 60.88"], "structure": {"about": "In Å, with z along the outward normal. The atoms with lines are numbered, and the rest of the species and the slab's nearest atoms follow.", "cell_ang": [[10.844, 0.0, 0.0], [-5.422, 9.391, 0.0], [0.0, 0.0, 25.0]], "atoms": ["Ta1 0.00 0.00 0.00", "N2 -1.51 -1.36 -0.17", "N3 -1.26 1.48 -0.71", "C4 2.70 1.38 -1.00", "C5 -2.66 1.62 -0.33", "Ir6 1.64 -2.26 -4.51", "C -0.88 2.50 -1.60", "H -3.32 1.57 -1.21", "H -2.96 0.84 0.37", "H -2.83 2.60 0.14", "H 0.19 2.58 -1.74", "H -1.35 3.47 -1.41", "H -1.31 2.25 -2.68", "C -1.35 -2.61 0.55", "C -2.70 -1.45 -1.00", "H -2.23 -2.81 1.18", "H -0.47 -2.59 1.20", "H -1.24 -3.46 -0.14", "H -2.83 -0.56 -1.61", "H -3.59 -1.59 -0.37", "H -2.64 -2.32 -1.68", "N 1.53 1.34 -0.15", "C 1.43 2.59 0.59", "H 2.75 0.52 -1.65", "H 3.63 1.42 -0.40", "H 2.69 2.28 -1.63", "H 2.32 2.74 1.22", "H 0.54 2.61 1.22", "H 1.38 3.45 -0.10", "C -1.22 -0.23 2.78", "N -0.04 0.02 1.98", "C 1.10 0.28 2.84", "H -2.08 -0.45 2.15", "H -1.46 0.65 3.39", "H -1.06 -1.07 3.47", "H 1.31 -0.59 3.48", "H 1.99 0.50 2.25", "H 0.91 1.13 3.50", "C 2.71 -1.57 -0.13", "N 1.35 -1.45 -0.64", "C 1.07 -2.43 -1.60", "H 2.92 -0.80 0.60", "H 2.84 -2.55 0.34", "H 3.44 -1.49 -0.94", "H 1.60 -2.15 -2.63", "H 1.52 -3.41 -1.39", "H 0.01 -2.51 -1.84", "Ir -1.07 2.43 -4.51", "O -1.04 -0.69 -3.26", "O 7.06 -5.40 -3.24", "O 4.36 -0.70 -3.24", "Ir 3.00 -1.49 -6.71", "Ir 1.65 -3.83 -6.71", "Ir 0.30 -1.48 -6.72", "Ir 3.05 -4.58 -4.48", "Ir 0.36 0.12 -4.48", "Ir 0.23 -4.59 -4.48", "Ir -1.08 -2.33 -4.49", "Ir 4.36 -2.32 -4.47", "Ir 2.96 0.12 -4.48", "O 1.65 -5.39 -3.24", "Ir 8.36 0.11 -4.48", "Ir 1.65 2.38 -4.49", "Ir 7.05 2.37 -4.47", "Ir -3.78 -2.27 -4.54", "Ir 4.36 2.43 -4.54", "Ir 5.66 -4.58 -4.47"]}, "run_times": ["the ground state of a slab in VASP, in PBEsol and then RPBE and then r²SCAN (114 atoms): 5,497 s on 16 vCPUs (AMD EPYC).", "a core hole of a slab in VASP, in PBEsol and then RPBE and then r²SCAN, 6 runs (114 atoms): 2,418 to 6,239 s each on 16 vCPUs (AMD EPYC, Intel Xeon)."]}